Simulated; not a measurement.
{"property": "capture of carriers at a defect's level", "host": "rhombohedral LaAlO₃", "formula": "LaAlO3", "space_group": "R-3c", "defect": "N on a site of O", "symbol": "N_O", "level": "(+4/+3)", "series": ["Capture at the levels of N_O in rhombohedral LaAlO₃", "Capture at the (+4/+3) level of N_O in rhombohedral LaAlO₃, alone and with a neighbouring defect", "Capture at the (+4/+3) level of defects on a site of O in rhombohedral LaAlO₃", "Capture at the (+4/+3) level of N on an anion's site, in several hosts"], "method": "Every value is calculated by DFT, and not measured, in our plane-wave PAW DFT code. Each is under its method's name: the screened hybrid HSE06; DD-r²SCAN, which is r²SCAN with a share of 1/ε∞ = 0.226 of unscreened exact exchange; the middle-range hybrid HISS; or plain r²SCAN, whose gap is too narrow. The cell has 160 sites, on r²SCAN's lattice, with one mean-value k-point and smooth cutoffs centred on 510 eV (HSE06 and HISS) and 540 eV (DD-r²SCAN and r²SCAN). Each charge's start came from a search of many sites, shapes and spins in r²SCAN and HSE06, on an earlier build. HSE06 relaxed those starts. To find two states that a downhill path joins, one charge's structure is then given the other charge and relaxed. Each method relaxed both states at those spins, and followed each along the line through the minima, with closed shells kept unpolarised. Lower electronic states were searched for at both minima's structures, and not at the other points. The points take a looser SCF tolerance than the default, which moved a test's energy by under 0.2 meV. Where the carrier leaves its orbital on the defect, the difference of the two curves is extended as a straight line. Levels have Kumagai and Oba's correction (Phys. Rev. B 89, 195205), and count from that method's own band edges. The ions beyond the cell are added, as a second vibration that a point charge displaces, to the relaxation energies, Huang–Rhys factors, light, barriers and cross-sections. Cross-sections follow Alkauskas, Yan and Van de Walle (Phys. Rev. B 90, 075202), on each method's anharmonic curves. All take HSE06's electron–phonon coupling with the bands within 26 meV of the edge, uncorrected for the cell's charge, and a point charge's Sommerfeld factor at HSE06's harmonic mean mass. That analysis is by our own code. There is no spin–orbit coupling, dispersion term, vibrational entropy or narrowing of the gap by vibrations.", "lab_check": {"result": "This kind missed most of the marks that were set before it was compared with measurements. Only its levels passed. The figures are HSE06's, mostly for Si, Ge and GaN, and no gate oxide or silicon nitride was checked.", "levels": "Passed in HSE06 and DD-r²SCAN, and missed in the other two. 55 of 57 were found, and missed by 0.13 eV on average (10% of the gap), and by up to 0.67. DD-r²SCAN's missed by 0.13, HISS's by 0.18 and r²SCAN's by 0.28. Differences within a host missed by 0.14 eV, which is 90% of their mean size, though those over 0.2 eV had the right sign in 93% of pairs. The only three in oxides (Ga₂O₃ and ZnO) were all about 0.4 eV too shallow (34 to 71% of their depth). HSE06's gaps of GaN and AlN are 8% too narrow, and the other hybrids' 5 to 16% too wide. Oxides' gaps may be further off.", "relaxation_energies": "Missed. 20 were too large by 0.17 eV on average (53% of the measured mean), as an offset and not a factor, and the other hybrids' were larger still. In GaN about 0.07 eV of that comes from how the measured ones are defined. Changes within a host were good to 28%, and those over 0.1 eV had the right sign in 96% of pairs. Ten phonon energies were 37% too low, largely as they leave out the ions beyond the cell.", "light": "Missed. All 16 energies were too low, by 0.45 eV on average (17%; DD-r²SCAN's missed by 12% and HISS's by 11%) and by up to 1.3 in ZnO, though changes over 0.2 eV within a host all had the right sign. Ten widths in GaN were within 11% on average, but their order was unreliable.", "cross_sections": "Missed badly. 30 of 44 got a value. The 16 that release under three times their relaxation energy were off by a median factor of 10, and by up to 10⁵. The other 14 were off by a median factor of about 6,000, and by up to 10¹⁰ or more, nearly all too low, as were all 7 at attractive centres.", "barriers": "Missed. The cross-sections' own had a value for only 11, which missed by 0.02 eV on average, or as much as their size. Of the 16 classical barriers on the curves, 8 were under 0.1 eV, and the rest were 0.12 to 2.3 eV. So a high barrier or a small cross-section here doesn't show that the real capture is slow."}, "known_error": "A random sample, of 69 levels of 25 defects, was repeated in HSE06 in a cell about twice as large, at one k-point. In gaps over 2 eV the levels moved by 0.3% of the gap on average, the relaxation energies by 1.5% of their mean and the barriers by 5% of theirs. In narrower gaps those were 1.3%, 7% and 27%, the last mostly in a few cases. Cross-sections typically moved under twofold, but at worst by over 10⁵ (in Ge). By the later, fuller set of those repeats, about one in nine distances between the minima, and one in seven Huang–Rhys factors, moved by 10% or more. Searching 26 crossings in all coordinates changed their barriers by about 20% of their mean, and lowered 5 by over 0.1 eV. In a small cell, VASP's HSE06 repeated 172 sums of the two relaxation energies to 0.3% of their mean in the wider gaps, and to 0.5% in the narrower. In one more it ended in another electronic state, and was 55% higher. A barrier that rests on an extended curve is rough. Searching 61 defects again, with three times the random moves, found a lower state at 7 of their 183 stable charges (4%).", "definitions": "Q is the mass-weighted distance along the straight line from the higher charge's minimum (x = 0) to the lower's (x = 1). A charge's relaxation energy is its energy at the other's structure above its own minimum. Its phonon energy is from the cell's curvature along Q about that minimum, and its Huang–Rhys factor counts the phonons in its relaxation. A barrier on the curves is the least classical energy at which the two states meet, with the carrier at its band's edge. Tunnelling or a crossing off the line can make a real activation energy far lower, and a repulsive centre's field adds to it. Marcus's is (released − λ)²/4λ, for the mean relaxation energy λ, where the two are within twofold. A capture is inverted if it releases more than the final charge's relaxation energy. Light's energies are vertical ones, between the level and that band's edge. They're given where they lie in the gap and both charges keep the carrier on the defect, and don't show that it glows. A width is at half height, for a Gaussian. It takes one vibration along the line for all those in the cell, and so is narrower than they would give wherever soft and stiff ones both take part. A cross-section is for direct capture by many phonons alone, into one final structure, and is the coefficient over √(3kT/m), with the density-of-states mass. It leaves out capture through excited or hydrogen-like states, other vibrations, Auger capture and light, so a real one can be far larger. The carrier is taken to be in its band, though many oxides trap holes by themselves. A host's atom between the sites, with an empty site beside it, has sometimes just swung aside by about 1 Å, with its bonds whole. A small v is a vacancy.", "notes_with_values_in_HSE06_unless_they_name_another_method": ["Some of these results are doubtful; see the notes after them."], "band_gap_eV": {"HSE06": 5.47, "DD-r²SCAN": 6.24, "HISS": 6.16, "r²SCAN": 4.39}, "level_above_valence_band_eV": {"HSE06": 0.5, "DD-r²SCAN": 0.91, "HISS": 0.96, "r²SCAN": -0.25}, "distance_between_the_minima_u½Å": {"HSE06": 2.95, "DD-r²SCAN": 2.9, "HISS": 2.95, "r²SCAN": 2.68}, "longest_move_of_an_atom_Å": {"HSE06": 0.22, "DD-r²SCAN": 0.24, "HISS": 0.26, "r²SCAN": 0.2}, "part_of_each_relaxation_energy_from_ions_beyond_the_cell_eV": 0.33, "states": [{"charge": 4, "net_spin_μB": 1, "structure_in_HSE06": "One N lies between the sites, with 2 O at 1.30 to 1.38 Å, 1 Al at 2.03 Å and 2 La at 2.46 to 2.67 Å. A 6-fold site of O is empty, 1.57 Å from the N. Of the host's other atoms, these have drawn apart: Al–O from 1.90 to 2.75 Å.", "relaxation_is_a_rough_one_from_an_extended_curve_in": "HSE06 and r²SCAN", "relaxation_energy_eV": {"HSE06": 1.32, "DD-r²SCAN": 1.37, "HISS": 1.52, "r²SCAN": 1.15}, "phonon_energy_meV": {"HSE06": 31, "DD-r²SCAN": 32, "HISS": 32, "r²SCAN": 29}, "Huang_Rhys_factor": {"HSE06": 37.0, "DD-r²SCAN": 37.0, "HISS": 42.0, "r²SCAN": 33.0}}, {"charge": 3, "net_spin_μB": 0, "structure_in_HSE06": "One N lies between the sites, with 2 O at 1.43 to 1.47 Å, 1 Al at 1.83 Å and 2 La at 2.42 to 2.66 Å. A 6-fold site of O is empty, 1.38 Å from the N. Of the host's other atoms, these have drawn apart: Al–O from 1.90 to 2.55 Å.", "relaxation_energy_eV": {"HSE06": 1.59, "DD-r²SCAN": 1.69, "HISS": 1.81, "r²SCAN": 1.31}, "phonon_energy_meV": {"HSE06": 37, "DD-r²SCAN": 39, "HISS": 42, "r²SCAN": 34}, "Huang_Rhys_factor": {"HSE06": 38.0, "DD-r²SCAN": 39.0, "HISS": 39.0, "r²SCAN": 33.0}}], "electron_capture": {"reaction": "N_O(+4) + e⁻ → N_O(+3)", "centre": "attractive", "energy_released_eV": {"HSE06": 4.97, "DD-r²SCAN": 5.34, "HISS": 5.2, "r²SCAN": 4.64}, "barrier_rests_on_an_extended_curve_in": "DD-r²SCAN", "Marcus's_barrier_eV": {"HSE06": 2.11, "DD-r²SCAN": 2.37, "HISS": 1.87, "r²SCAN": 2.35}, "emitted_light_eV": {"HSE06": 3.37, "DD-r²SCAN": 3.65, "HISS": 3.38, "r²SCAN": 3.32}, "its_width_at_0_K_eV": {"HSE06": 0.62, "DD-r²SCAN": 0.64, "HISS": 0.65, "r²SCAN": 0.59}, "doubts_on_the_cross_section": "In HSE06 the capture releases over three times its relaxation energy, where one vibration gives far too little, and other routes usually take over. An attractive centre often captures much faster through its hydrogen-like states.", "direct_multiphonon_cross_section_at_300_K_cm²": {"HSE06": "under 1e-24", "DD-r²SCAN": "under 1e-24", "HISS": "under 1e-24", "r²SCAN": "under 1e-24"}, "in_HSE06": {"coupling_eV_per_u½Å": 0.023, "coupling_taken_at": "N_O(+4)", "Sommerfeld_factor_at_300_K": 18.0}}, "hole_capture": {"reaction": "N_O(+3) + h⁺ → N_O(+4)", "centre": "repulsive", "energy_released_eV": {"HSE06": 0.5, "DD-r²SCAN": 0.91, "HISS": 0.96, "r²SCAN": -0.25}, "barrier_rests_on_an_extended_curve_in": "r²SCAN", "barrier_on_the_curves_eV": {"DD-r²SCAN": 0.05, "HISS": 0.06}, "Marcus's_barrier_eV": {"HSE06": 0.16, "DD-r²SCAN": 0.06, "HISS": 0.07, "r²SCAN": 0.44}, "absorbed_light_that_frees_the_carrier_eV": {"HSE06": 2.09, "DD-r²SCAN": 2.6, "HISS": 2.77, "r²SCAN": 1.07}, "doubts_on_the_cross_section": "A point charge overstates the repulsion of so heavy or weakly screened a carrier.", "direct_multiphonon_cross_section_at_300_K_cm²": {"HSE06": 9.4e-22, "DD-r²SCAN": 3.6e-20, "HISS": 2.5e-20, "r²SCAN": "under 1e-24"}, "its_range_among_the_hybrids_in_decades": 1.6, "in_HSE06": {"coupling_eV_per_u½Å": 0.0098, "coupling_taken_at": "N_O(+4)", "Sommerfeld_factor_at_300_K": 8.8e-05, "coefficient_at_300_K_cm³_per_s": 6.7e-15, "cross_section_cm²": {"150 K": 5.7e-24, "450 K": 1.2e-20}, "its_activation_energy_near_300_K_eV": 0.18}}, "agreement_between_methods": {"the_level_lies": {"in the gap's lower half": "HSE06, DD-r²SCAN and HISS", "outside the gap": "r²SCAN"}, "the_lower_barrier_on_the_curves_is": {"the hole's": "HSE06, DD-r²SCAN, HISS and r²SCAN"}, "the_electron's_capture_is": {"inverted": "HSE06, DD-r²SCAN, HISS and r²SCAN"}, "the_hole's_capture_is": {"not inverted": "HSE06, DD-r²SCAN, HISS and r²SCAN"}, "range_of_λ_among_the_hybrids_as_percent_of_its_mean": 13}, "atoms_in_HSE06": {"orbital_that_takes_the_carrier": "By Löwdin's projections at x = 0.5 and one k-point, which can make like atoms differ, it has 43% on N1 (mostly p), 18% on O1 (mostly p) and 14% on O2 (mostly p), and 2% on the half of the atoms that is furthest from the defect.", "bonds_and_near_distances_that_change_most_Å_from_+4_to_+3": ["Al1–N1 2.034 → 1.833", "O6–La5 2.717 → 2.548", "La2–O1 2.876 → 2.729", "O2–La3 2.943 → 2.809", "O1–N1 1.304 → 1.432", "La4–O6 2.930 → 2.807"], "columns": "atom | place at x = 0, in Å from the defect's middle | move to x = 1, in Å | moments at x = 0 and 1, in μB | Bader charges likewise", "nearest_atoms": ["N1 | 0.00 0.31 -0.72 | 0.08 -0.13 0.16 | 0.45 0.00 | 0.02 -0.45", "O1 | 0.19 1.32 -1.52 | -0.05 -0.01 0.09 | 0.21 0.00 | -0.86 -1.02", "O2 | 0.85 -0.72 -1.10 | 0.03 -0.14 -0.14 | 0.14 0.00 | -0.93 -1.00", "Al1 | 1.95 0.46 -0.17 | -0.10 0.02 -0.04 | 0.03 0.00 | 2.56 2.56", "Al2 | -1.39 -1.31 1.91 | 0.00 0.00 -0.01 | 0.00 0.00 | 2.57 2.57", "La1 | -1.56 -1.39 -1.58 | 0.07 0.04 0.00 | 0.04 0.00 | 2.17 2.17", "O3 | -1.28 0.36 2.72 | -0.04 -0.02 0.03 | 0.00 0.00 | -1.60 -1.60", "O4 | 0.22 -1.77 2.75 | -0.01 0.01 0.01 | 0.00 0.00 | -1.59 -1.59", "O5 | -1.09 -2.69 0.69 | 0.03 0.01 -0.02 | 0.00 0.00 | -1.60 -1.60", "O6 | 1.57 1.79 0.83 | 0.14 0.10 -0.04 | 0.03 0.00 | -1.62 -1.62", "O7 | -2.65 -0.60 0.72 | -0.01 0.00 0.01 | 0.00 0.00 | -1.60 -1.60", "La2 | -1.40 2.00 0.78 | 0.03 -0.03 -0.04 | 0.01 0.00 | 2.20 2.20", "O8 | 2.63 -0.74 0.82 | -0.01 0.05 -0.01 | 0.00 0.00 | -1.62 -1.62", "O9 | -2.52 1.03 -1.42 | -0.03 -0.04 -0.03 | 0.01 0.00 | -1.59 -1.59", "La3 | 1.43 0.35 -3.78 | -0.02 0.00 0.06 | 0.00 0.00 | 2.21 2.22", "La4 | 1.49 3.59 -1.48 | -0.02 -0.04 0.02 | 0.01 0.00 | 2.21 2.21", "La5 | 4.28 1.96 0.80 | -0.03 -0.01 -0.02 | 0.00 0.00 | 2.18 2.18"]}, "curves_in_HSE06": {"columns": "x | Q in u½Å | the cell's energy in eV above its own minimum, of N_O(+4) | of N_O(+3). Brackets mark a point that the curve leaves out, as one charge's electrons are changing their state there or before it, and a dash one that wasn't obtained.", "points": ["-1.65 | -4.86 | 2.613 | (6.920)", "-1.21 | -3.58 | 1.405 | 5.125", "-0.79 | -2.33 | 0.596 | 3.578", "-0.37 | -1.11 | 0.136 | 2.259", "0.00 | 0.00 | 0.000 | 1.266", "0.25 | 0.74 | 0.062 | 0.737", "0.50 | 1.47 | 0.249 | 0.338", "0.75 | 2.21 | 0.556 | 0.087", "1.00 | 2.95 | (0.916) | 0.000", "1.32 | 3.89 | (1.110) | 0.148", "1.64 | 4.83 | – | 0.605", "1.97 | 5.81 | – | 1.399", "2.32 | 6.84 | – | 2.590"]}, "host_crystal": {"primitive_cell_Å": ["-2.6844 1.5498 4.3704", "-2.6844 -1.5498 -4.3704", "0.0000 -3.0997 4.3704"], "supercell_matrix": [[-1, 1, -1], [-1, 1, 3], [3, 1, -1]], "nearest_image_Å": 13.1, "means_over_directions_in_r²SCAN": {"optical_permittivity": 4.42, "static_permittivity": 27.1, "mean_longitudinal_optical_phonon_meV": 78}, "masses_of_one_band_and_valley_in_HSE06": {"electron": {"density_of_states": 0.57, "harmonic_mean": 0.56}, "hole": {"density_of_states": 2.6, "harmonic_mean": 1.6}}}, "notes_on_the_results": {"notes_with_values_in_HSE06_unless_they_name_another_method": ["In N_O(+4), N has left its site.", "In N_O(+3), N has left its site.", "When the lowest N_O(+4) was given an electron, it relaxed to a state 0.59 eV above the lowest N_O(+3).", "In r²SCAN the level lies outside the gap, so one of the two charges would give up its carrier to a band."]}, "run_times": ["HSE06 relaxation and search for lower electronic states in our DFT code, 4 runs (160 atoms): 24 to 44 s each on one H100.", "HSE06 in our DFT code: both charges' relaxations, the points of both curves, and the searches for lower electronic states (160 atoms): 156 s on one H100.", "HSE06 relaxation of the perfect supercell, and band edges in the primitive cell, in our DFT code (160 atoms): 13 s on one H100.", "HSE06 electron–phonon couplings with the band edges in our DFT code (160 atoms): 153 s on one H100.", "DD-r²SCAN in our DFT code: both charges' relaxations, the points of both curves, and the searches for lower electronic states (160 atoms): 201 s on one H100.", "DD-r²SCAN relaxation of the perfect supercell, and band edges in the primitive cell, in our DFT code (160 atoms): 14 s on one H100.", "HISS in our DFT code: both charges' relaxations, the points of both curves, and the searches for lower electronic states (160 atoms): 267 s on one H100.", "HISS relaxation of the perfect supercell, and band edges in the primitive cell, in our DFT code (160 atoms): 25 s on one H100.", "r²SCAN in our DFT code: both charges' relaxations, the points of both curves, and the searches for lower electronic states (160 atoms): 1,130 s on 32 vCPUs (AMD EPYC 9755).", "r²SCAN relaxation of the perfect supercell, and band edges in the primitive cell, in our DFT code (160 atoms): 40 s on 32 vCPUs (Intel Xeon)."]}